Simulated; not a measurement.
{"formula": "Li2ZnBr4", "space_group": "Pnma", "property": "orbital make-up of the electronic states", "method": {"name": "r²SCAN, with Löwdin's projections of the states", "program": "our DFT code", "known_error": "In our tests on 61 crystals, our DFT code and VASP agreed within 0.05 eV on a centre and 1 point on a share nine times in ten, but another choice of orbitals often changes a share by 10 to 60% of itself, and typically moves a centre by 0.1 eV, or by 0.3 for an early metal's d and 0.7 for a metal's p."}, "notes": ["Our DFT code projects the states on free atoms' orbitals, made orthogonal by Löwdin's method, and our own script averages over energy, so counts and shares are approximate.", "A shell's centre is the mean energy of the middle 80% of its filled states, over all its element's atoms, and its marks are the means around their 10% and 90% points. Its count includes its share of the bonds, so a formally empty shell has one too.", "In our tests against measurement (in arXiv:1505.05245 and arXiv:2007.11150), r²SCAN put the d states of Zn and Cd 1.6 to 3.2 eV too high.", "Energies are from the valence-band top, and states are counted down to −17 eV. A shell may have gaps between its marks, so its centre is a mean and needn't be a level. Weight in a distant band can pull a mark far out, and the centre too.", "The shares of the highest filled and the lowest empty state are means over any states that are degenerate with them. Those within 0.3 eV can differ, since a flatter band nearby can outweigh that state.", "These states are calculated without spin–orbit coupling, which would split Br 4p.", "The remaining notes are on the crystal's structure and ground state.", "The gap of a halide in r²SCAN is typically 25 to 35% too narrow, by our tests."], "caution": "Some of these results are doubtful; see the notes after them.", "structure": {"cell": {"a": 13.609, "b": 7.878, "c": 6.465}, "sites": [["Li", "4a", 0, 0, 0], ["Li", "4c", 0.2335, 0.25, 0.5017], ["Zn", "4c", 0.4127, 0.25, 0.0909], ["Br", "4c", 0.0749, 0.25, 0.2505], ["Br", "4c", 0.4109, 0.25, 0.7228], ["Br", "8d", 0.1662, 0.5076, 0.7515]], "relaxed_in": "r²SCAN", "starting_structure": "a measured one from the Crystallography Open Database"}, "values": {"filled_shells": {"Zn 3d": {"electrons_per_atom": 10.0, "centre_eV": -5.36, "lower_mark_eV": -5.5, "upper_mark_eV": -4.8}, "Br 4p": {"electrons_per_atom": 5.7, "centre_eV": -1.32, "lower_mark_eV": -3.1, "upper_mark_eV": -0.3}}, "shares_within_0.3_eV_of_the_valence_band_top_percent": {"Br 4p": 97, "Zn 3d": 2, "the rest": 1}, "shares_within_0.3_eV_of_the_conduction_band_bottom_percent": {"Br 4p": 18, "the rest": 81}, "shares_of_the_highest_filled_state_percent": {"Br 4p": 97, "Zn 3d": 3, "the rest": 1}, "shares_of_the_lowest_empty_state_percent": {"Br 4p": 14, "the rest": 86}}, "ground_state": {"method": "r²SCAN", "program": "our DFT code", "energy_above_hull_meV_per_atom": 3, "magnetic_order": "none"}, "notes_on_the_results": {"notes": ["The rest of the states lies in shells that aren't named, such as most elements' outer s, or in no orbital, as between the atoms. At the conduction-band bottom it is so large that the named shells are a poor description. Most metals' empty p shells aren't projected on, so their neighbours' counts and shares take in part of that weight."]}, "run_times": {"this_property": ["Our DFT code, r²SCAN single point with density of states (28 atoms, 48 k-points, 252-point k-mesh for the density of states): 45 s on 16 vCPUs (AMD EPYC)."]}}